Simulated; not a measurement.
{"formula": "Sr2P7Br", "space_group": "P2_13", "property": "elastic stiffness", "method": {"name": "r²SCAN, from the stresses under small strains with the atoms relaxed, at 0 K", "program": "dft", "known_error": "In our tests of r²SCAN on semiconductors and insulators without moments, the bulk modulus was typically 6% from the measured one (167 crystals), and the shear modulus 4%, mostly too high (57)."}, "notes": ["The remaining notes are on the crystal's structure and ground state.", "The gap in r²SCAN is typically 20 to 30% too narrow, by our tests."], "caution": "Some of these results are doubtful; see the notes after them.", "structure": {"cell": {"a": 9.892}, "sites": [["Sr", "4a", 0.087, 0.087, 0.087], ["Sr", "4a", 0.3516, 0.3516, 0.3516], ["P", "4a", 0.5356, 0.5356, 0.5356], ["P", "12b", 0.0572, 0.3819, 0.2175], ["P", "12b", 0.1119, 0.77, 0.2021], ["Br", "4a", 0.9039, 0.9039, 0.9039]], "relaxed_in": "r²SCAN", "starting_structure": "a calculated one from the Materials Project"}, "values": {"bulk_modulus_GPa": null, "shear_modulus_GPa": null, "young_modulus_GPa": null, "poisson_ratio": null, "elastically_stable": null, "elastic_constants_GPa": null, "density_g_per_cm3": 3.24}, "ground_state": {"method": "r²SCAN", "program": "dft", "energy_above_hull_meV_per_atom": 0, "magnetic_order": "none"}, "notes_on_the_results": {"notes": ["A strain of about 1% moves atoms by up to 0.19 Å, too far for the stresses to be taken as linear in it, so there are no reliable elastic constants. The crystal is very soft along that motion, or unstable. Atoms of the site Sr2, counting that element's sites in the structure's order, move furthest, one of them roughly along [01−1], under the strain ε₂ = +1%, ε₅ = −1.5%.", "A linear fit to the stresses all the same gives, in GPa, C₁₁ = 33.7, C₁₂ = 28.3, C₄₄ = 14.0 (atoms relaxed under strains of about 1%). Hill's mean of those gives a bulk modulus of 30.1 GPa and a shear modulus of 7.4 GPa. These numbers may be far off, and don't count as results."]}, "run_times": {"this_property": ["r²SCAN relaxation in a fixed cell for the elastic constants, 2 runs (40 atoms, 3×3×3 k-mesh): 1.8 min (8 steps) and 2.0 min (7 steps) on 16 vCPUs (AMD EPYC)."]}}